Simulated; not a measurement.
{"step": "SiH3I* → SiH2I* + H*", "face": "Cu(111)", "about": "Part of a network of reactions for the thermal atomic layer deposition of Cu on itself. The slab was cut from the crystal at rev-vdW-DF2's lattice (a = 3.608 Å), and is 6.2 Å thick, with its lowest 50% of atoms held. In rev-vdW-DF2's tests of this slab with Cl, CO and an adatom, a finer k-mesh than the energies' moved an energy of adsorption by up to 0.02 eV (1.4%), a wider cell (where the site was the same) by 0.03 eV (2.2%), and more held layers by 0.04 eV (3.0%), where the percentages are of those energies' mean size.", "method": "Plane-wave PAW DFT in our DFT code. rev-vdW-DF2 made the structures and vibrations, from starts that learned potentials proposed, and r²SCAN+rVV10, optB88-vdW and RPBE are single points on those structures. optB88-vdW is close kin to rev-vdW-DF2, so their agreement shows little, and RPBE has no dispersion, so it binds large fragments too weakly. A star marks what is adsorbed. Each fragment is alone in its cell on a clean face, where a film that grows is crowded and rough. Energies are electronic, with no zero-point energy unless they say so. The slab is Cu64, with its lowest 32 atoms held, in a cell of 0.90 nm² by 22.5 Å, with a dipole correction. Its k-mesh is 2×2 shifted for structures and 4×4 shifted for energies, which are extrapolated from a Gaussian smearing of 0.2 eV. Each energy had a search for lower electronic states. rev-vdW-DF2's also tested for a magnet, and the other methods have spin only where it found one. Wavenumbers are with the slab held still, so by the reduced mass the stretch of a bond to one of its atoms is too low, by up to about half where that atom is much the lighter. Reactants and products are each at their lowest found, and apart, from runs that aren't among those timed here. For a metal complex that any cycle doses, a whole silane, H2, O2, O3 and N2O, that is only among the forms in which it lands from the gas. Free molecules and solids were relaxed in rev-vdW-DF2 too, in cells and meshes of their own, and each method has one cutoff for them and the slab. Atoms count as bonded within 1.22 times the sum of their covalent radii plus 0.1 Å, and hollows of different stacking aren't told apart.", "search": "The learned potential PET-MAD began 18 scans and 40 guesses with the bonds half made, and refined the lowest, which it also tried at 24 other places. Another learned potential climbed from 32 copies of the lowest tops. DFT tried 2 of the lowest paths, and a lower one may exist. Moves between sites and conformers are taken to be faster than the step. One calculator jumped between all these structures, which is the likely cause of any warning on its trajectory's energy.", "known_errors": ["Against 15 barriers of small molecules on Ru, Rh, Ir and NiAl, derived from measurements (three are those of functionals that match molecular beams, one of them RPBE), the mean absolute error was 0.41 eV (46% of the mean size) in rev-vdW-DF2, 0.50 (55%) in r²SCAN+rVV10, 0.35 (39%) in optB88-vdW and 0.16 (18%) in RPBE. On average rev-vdW-DF2 put the 7 from the gas 0.56 eV (77%) too low, the 5 splittings on the surface 0.29 eV (31%) too low and the 3 recombinations 0.28 eV (22%) too high. In rev-vdW-DF2, 29 differences between them of over 0.2 eV (0.87 on average) were 58% off, and 86% had the right sign. So rev-vdW-DF2 missed our pass mark (0.2 eV and 25%, with differences under 50% off and 85% right in sign). RPBE met it. Trends between faces are barely tested. No measured case had a halogen, a precursor or a large ligand, or was on Mo or a silicide.", "A random 162 steps were searched again on PET-MAD alone, about three times as hard and from another seed. In rev-vdW-DF2 its top was over 0.1 eV lower (about 14% of a typical barrier) in 24, and that much higher in 11. Only 10 of the lower ones were converged saddles that lead to the products, and those were at most 0.5 eV lower.", "As a test of the program alone, VASP made r²SCAN+rVV10 single points on the same structures for 1099 steps of smaller fragments without spin. Its barriers differed from our DFT code's by a mean 0.004 eV (0.6% of their mean size), and by at most 0.03."], "outcome": "The top is a saddle that was converged on DFT's forces, with a negative curvature along its mode. DFT relaxations from its two sides gave the structures before and after it. Those could stop at 0.05 eV/Å, so either may be a shelf and no true minimum.", "top_above_the_reactants_eV": {"rev-vdW-DF2": 0.02, "r²SCAN+rVV10": 0.01, "optB88-vdW": 0.03, "RPBE": 0.03, "range": "0.02 eV, of values near zero (0.02 eV without RPBE)"}, "top_above_the_free_molecule_eV": {"rev-vdW-DF2": -0.63, "r²SCAN+rVV10": -1.1, "optB88-vdW": -0.49, "RPBE": 0.38, "range": "1.48 eV, 228% of their mean size (0.61 eV without RPBE)", "signs": "differ, but only by RPBE's"}, "reaction_energy_eV": {"rev-vdW-DF2": -0.67, "r²SCAN+rVV10": -0.71, "optB88-vdW": -0.69, "RPBE": -0.66, "range": "0.05 eV, 7% of their mean size (0.04 eV without RPBE)", "signs": "agree"}, "rates": {"about": "By transition-state theory, at kT/h over the highest in free energy of the top and the two sides, with no tunnelling, diffusion or count of equivalent paths. Where two fragments meet, a constant is per site, and is to be multiplied by both coverages. The adsorbate's atoms vibrate harmonically on a rigid slab, with imaginary modes and those under 50 cm⁻¹ raised to that, which understates the entropy of what is loosely bound.", "°C": [200, 300, 400], "forward": {"rev-vdW-DF2_zero_point_change_to_the_top_eV": -0.04, "rev-vdW-DF2_prefactor_over_the_top_at_300_°C_per_s": "8.3e+12", "log10_rate_constant_per_s": {"rev-vdW-DF2": [13.0, 13.1, 13.1], "r²SCAN+rVV10": [13.0, 13.1, 13.1], "optB88-vdW": [13.0, 13.0, 13.1], "RPBE": [13.0, 13.0, 13.1], "range": [0.0, 0.1, 0.0], "range_without_RPBE": [0.0, 0.1, 0.0]}}, "backward": {"rev-vdW-DF2_zero_point_change_to_the_top_eV": -0.04, "rev-vdW-DF2_prefactor_over_the_top_at_300_°C_per_s": "2.4e+12", "log10_rate_constant_per_s": {"rev-vdW-DF2": [5.2, 6.5, 7.5], "r²SCAN+rVV10": [4.9, 6.3, 7.2], "optB88-vdW": [5.0, 6.3, 7.3], "RPBE": [5.3, 6.6, 7.5], "range": [0.4, 0.3, 0.3], "range_without_RPBE": [0.3, 0.2, 0.3]}}, "from_the_gas": {"about": "Of an ideal gas that is trapped at every collision, and then either leaves or takes this step, on 15 sites a nm².", "collisions_per_site_and_s_at_10_Pa": [6400.0, 5800.0, 5400.0], "log10_chance_per_collision": {"rev-vdW-DF2": [0.0, 0.0, 0.0], "r²SCAN+rVV10": [0.0, 0.0, 0.0], "optB88-vdW": [0.0, 0.0, -0.1], "RPBE": [-7.2, -6.5, -5.9], "range": [7.2, 6.5, 5.9], "range_without_RPBE": [0.0, 0.0, 0.1]}}}, "in_rev-vdW-DF2": {"apart": {"SiH3I*": "Si to 2 Cu; H to 1 Cu (×2); I to 1 Cu", "H*": "H to 3 Cu", "SiH2I*": "Si to 3 Cu; I to 3 Cu"}, "along_the_path": {"before": {"eV_against_the_top_on_the_structures_mesh": -0.02, "parting_Si1–H4_Å": 1.69, "bonded": "Si to 2 Cu; H to 1 Cu (×2); I to 1 Cu"}, "top": {"eV_against_the_top_on_the_structures_mesh": 0.0, "parting_Si1–H4_Å": 1.89, "bonded": "Si to 3 Cu; H to 1 Cu (×2); I to 1 Cu"}, "after": {"eV_against_the_top_on_the_structures_mesh": -0.37, "parting_Si1–H4_Å": 2.89, "bonded": "Si to 3 Cu; H to 1 Cu; H to 3 Cu; I to 1 Cu"}}, "at_the_top": {"bonds_to_the_slab_Å": {"Si1–Cu(s)": [2.27, 2.34, 2.87], "H2–Cu(s)": [1.7], "H4–Cu(s)": [1.6], "I5–Cu(s)": [2.8]}, "own_bonds_Å": {"Si1–H2": 1.64, "Si1–H3": 1.49, "Si1–H4": 1.89, "Si1–I5": 2.6}, "bader_charge_e": -0.13, "bader_charges_e": {"Si1": 1.66, "H2": -0.52, "H3": -0.61, "H4": -0.28, "I5": -0.38}, "work_function_eV": {"clean": 5.02, "with_it": 4.66}, "d_band_centre_of_the_bonded_atoms_when_clean_eV": -2.44, "largest_move_of_a_slab_atom_Å": 0.1, "wavenumbers_cm-1": "437i 25 31 60 190 229 294 402 522 589 671 1067 1384 1484 2134", "structure_Å": "Si1 0.00 0.00 1.92; H2 0.80 1.43 1.76; H3 -0.81 0.27 3.14; H4 -0.86 -1.62 1.46; I5 2.08 -1.28 2.80; Cu(s) 1.92 -0.97 0.02; Cu(s) 0.60 1.31 0.08; Cu(s) -0.73 -0.99 0.01"}}, "notes": ["In RPBE the reactant lies above the free molecule at this structure, so that method's rates here mean little."], "run_times": ["a search for a fragment's poses with the learned potential PET-MAD (69 atoms): 284 s on 16 vCPUs (Intel Xeon).", "a search for a step's saddles with the learned potential PET-MAD (69 atoms): 832 s on 16 vCPUs (Intel Xeon).", "rev-vdW-DF2 search for a saddle and its ends in our DFT code, with the learned potential PET-MAD choosing the steps (69 atoms): 1,173 s on 16 vCPUs (Intel Xeon).", "rev-vdW-DF2 relaxation of a slab in our DFT code (64 atoms): 33 s on 16 vCPUs (AMD EPYC).", "rev-vdW-DF2 single point on a slab in our DFT code, with a search for lower electronic states, 3 runs (64 to 69 atoms): 61 to 991 s each on 16 vCPUs (AMD EPYC, Intel Xeon).", "r²SCAN+rVV10 single point on a slab in our DFT code, with a search for lower electronic states, 2 runs (64 to 69 atoms): 156 to 1,505 s each on 16 vCPUs (AMD EPYC, Intel Xeon).", "optB88-vdW single point on a slab in our DFT code, with a search for lower electronic states, 2 runs (64 to 69 atoms): 51 to 156 s each on 16 vCPUs (AMD EPYC, Intel Xeon).", "RPBE single point on a slab in our DFT code, with a search for lower electronic states, 2 runs (64 to 69 atoms): 42 to 61 s each on 16 vCPUs (AMD EPYC).", "searches for saddles and their ends with a learned potential, and not DFT (69 atoms): 21 s on one shared H100.", "rev-vdW-DF2 force constants of an adsorbate by finite differences in our DFT code (69 atoms): 602 s on 16 vCPUs (Intel Xeon)."]}